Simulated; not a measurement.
{"formula": "Ce4MnBr5", "space_group": "C2/m", "property": "band gap", "method": {"name": "HSE06, without phonons or spin–orbit coupling", "program": "dft", "known_error": "In our tests HSE06 gave no result for about one crystal in 500."}, "notes": ["The remaining notes are on the crystal's structure and ground state.", "r²SCAN leaves the 4f electron of trivalent Ce at the Fermi level, which can make an insulator a metal. A partly filled 4f shell has several states in r²SCAN, and a calculation can end in one that is up to 0.1 eV per atom above the lowest.", "Beside the open 4f shell of trivalent Ce, Eu or Yb, the gap in r²SCAN+rVV10 usually opens at the 4f levels, and was 4 to 8 times too narrow in our tests on five oxides.", "r²SCAN+rVV10 can choose the wrong magnetic order, or give one to a crystal that really has none."], "caution": "The crystal's structure or ground state is in some doubt; see the notes after the results.", "structure": {"cell": {"a": 17.889, "b": 4.247, "c": 9.03, "beta": 108.14}, "sites": [["Ce", "4i", 0.1416, 0, 0.0709], ["Ce", "4i", 0.5105, 0, 0.2491], ["Mn", "2a", 0, 0, 0], ["Br", "2c", 0, 0, 0.5], ["Br", "4i", 0.3328, 0, 0.1595], ["Br", "4i", 0.3163, 0, 0.6726]], "relaxed_in": "r²SCAN+rVV10", "starting_structure": "a calculated one from the Alexandria database"}, "values": {"band_gap_eV": null}, "ground_state": {"method": "r²SCAN+rVV10", "program": "dft", "energy_above_hull_meV_per_atom": 66, "band_gap_eV": 0.33, "magnetic_order": "antiferromagnetic"}, "notes_on_the_results": {"notes": ["HSE06 gave no result. The electrons did not reach self-consistency.", "The remaining notes are on the crystal's structure and ground state.", "In its magnetic order, a distortion strains the crystal by up to 0.3% and shifts atoms by up to 0.02 Å, which is averaged out in the structure that is given."]}, "run_times": {"this_property": ["HSE06 single point with band energies, with its SCF unconverged, 2 runs (20 atoms, 12 k-points, bands at 8 k-points, spin-polarised): 86 s to 3.9 min each on 32 vCPUs (Intel Xeon).", "PBEsol+U single point, with its SCF unconverged, 2 runs (20 atoms, 6 k-points, spin-polarised): 12 to 22 min each on 4 vCPUs (Intel Xeon).", "PBEsol+U single point, with its SCF unconverged (20 atoms, 6 k-points, spin-polarised): 12 min on 16 vCPUs (AMD EPYC).", "HSE06 single point, with its SCF unconverged, 2 runs (20 atoms, 12 k-points, spin-polarised): 3.8 to 8.1 min each on 32 vCPUs (Intel Xeon).", "Together these used 15 vCPU-hours."]}}